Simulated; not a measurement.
{"formula": "Mg2Ge", "space_group": "Fm-3m", "property": "core-level binding energy in X-ray photoemission", "of": {"line": "Ge 3d5/2"}, "method": {"name": "HSE06 without the valence electrons' spin–orbit coupling, with a core electron taken out of one atom in a supercell of 24 atoms, and the valence electrons relaxed (ΔSCF)", "program": "dft", "known_error": "In our tests without moments, this calculation in HSE06 put 15 measured lines of elements past Ti too low by 0.4 to 2.8 eV, so only differences between one element's crystals should be set against measurements."}, "notes": ["The hole leaves the supercell charged. The DFT code adds 0.20 eV for its periodic images, with the electrons' permittivity of 13.0 that it gives in r²SCAN.", "Counted from the valence band's top, an energy tells as much of that top as of the atom's charge, and a spectrum that is counted from the Fermi level would lie higher.", "The energies are the calculation's own, with no measured line to set their scale. In the supercell, the DFT code's search for a lower state of the electrons was off. Satellites, vibrations and surfaces are left out."], "caution": "The crystal's structure or ground state is in some doubt; see the notes after the results.", "structure": {"cell": {"a": 6.367}, "sites": [["Mg", "8c", 0.25, 0.25, 0.25], ["Ge", "4a", 0, 0, 0]], "relaxed_in": "r²SCAN", "starting_structure": "a measured one from the Crystallography Open Database"}, "values": {"binding_energy_from_the_valence_band_top_eV": 28.12, "counted_from": "the valence band's top"}, "ground_state": {"method": "r²SCAN", "program": "dft", "energy_above_hull_meV_per_atom": 0, "magnetic_order": "none"}, "notes_on_the_results": {"notes": ["The same calculation in plain r²SCAN gives 29.04 eV. Part of that difference is the core's own, and alike in all of the element's crystals.", "The remaining notes are on the crystal's structure and ground state.", "In r²SCAN, a gap as narrow as this crystal's is often half the real one, or less."]}, "run_times": {"this_property": ["HSE06 single point (3 atoms, 128 k-points): 7 s on 16 vCPUs (AMD EPYC).", "r²SCAN DFPT permittivity and Born charges with their ground state (3 atoms, 8×8×8 k-mesh, 12×12×12 k-mesh for the density and further k-points of its own for the field's response): 67 s on 4 vCPUs (Intel Xeon).", "pydefect, image-charge correction: 1 s on 4 vCPUs (Intel Xeon).", "HSE06 ΔSCF core-level binding energy from a ground state and a spin-polarised core-hole run (24 atoms, 16 k-points): 2.1 min on 16 vCPUs (AMD EPYC).", "r²SCAN single point (3 atoms, 128 k-points): 6 s on 4 vCPUs (Intel Xeon).", "r²SCAN ΔSCF core-level binding energy from a ground state and a spin-polarised core-hole run (24 atoms, 16 k-points): 16 s on 16 vCPUs (Intel Xeon).", "Together these used 44 vCPU-minutes."]}}